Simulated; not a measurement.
{"formula": "Sc2GaAl3", "space_group": "Fmmm", "property": "optical response and colour of a metal", "method": {"name": "r²SCAN", "program": "dft", "known_error": "In our tests on 21 metals, its reflectance near 633 nm missed the measured one by 4 percentage points in the median, but by 19 to 28 in copper, TiN and AuAl₂, and in an earlier test by 38 in VN."}, "notes": ["The spectrum is that of independent particles, without local fields or spin–orbit coupling. The free electrons' damping isn't calculated, but taken as 0.1 eV. The transitions between bands are smeared by 0.1 eV, and their lifetimes, which would smooth peaks and dips, are left out.", "A reflectance is a flat surface's at normal incidence, and the colour is that of its mirror reflection in daylight. They and ε are means over polarisations. The film is free-standing and has that mean ε, and the sunlight is AM1.5G. The sphere is far smaller than the wavelength, and a value for a range is a mean over photon energy. The dip is the lowest clear local minimum from 390 to 750 nm, and its place is only rough.", "The lowest plasmon is taken as the first energy at which ε₁ rises through zero with an ε₂ under 2, or under 5 if that zero is sharp. The strongest peak of energy loss can lie far higher. Over 8 eV ε₁ often grazes zero, so the plasmon can be many eV wide, and another zero could have counted. Its energy hasn't been tested against measurement."], "values": {"unscreened_plasma_energy_of_free_electrons_eV": 4.33, "least_unscreened_plasma_energy_over_polarisations_eV": 3.69, "polarisation_of_plasmon_and_onset": "along a", "lowest_plasmon_eV": 15.04, "interband_onset_eV": null, "reflectance_percent": {"450 nm": 52, "550 nm": 49, "633 nm": 54, "650 nm": 55}, "permittivity_at_633_nm": {"ε1": -0.22, "ε2": 20}, "dip_in_reflectance": {"wavelength_nm": 500, "reflectance_percent": 48}, "interband_ε2": {"0.5 eV": 26, "0.75 eV": 27, "1 eV": 29, "1.25 eV": 28, "1.5 eV": 27, "2 eV": 19, "3 eV": 19, "5 eV": 9.4}, "plasmonic_quality_−ε1/ε2_at_633_nm": 0.01, "colour_CIELAB": {"L*": 76, "a*": 4, "b*": -2, "C*": 4}, "sunlight_absorbed_by_an_opaque_piece_percent": 43, "daylight_through_a_10_nm_film_percent": 24, "width_of_hyperbolic_range_eV": 0.0, "absorption_of_a_small_sphere_in_water_um2_per_um3": {"400 to 700 nm": 13, "700 to 1350 nm": 4.9}, "mean_interband_ε2_from_800_to_2500_nm": 28}, "structure": {"cell": {"a": 6.396, "b": 8.822, "c": 15.279}, "sites": [["Sc", "8f", 0.25, 0.25, 0.25], ["Sc", "8g", 0.2489, 0, 0], ["Ga", "8i", 0, 0, 0.167], ["Al", "8i", 0, 0, 0.3324], ["Al", "16m", 0, 0.2484, 0.084]], "relaxed_in": "r²SCAN", "starting_structure": "a calculated one from the Alexandria database"}, "ground_state": {"method": "r²SCAN", "program": "dft", "energy_above_hull_meV_per_atom": 33, "magnetic_order": "none"}, "notes_on_the_results": {"notes": ["The free electrons' plasma energy is 4.33 eV (5.4 along a, 3.7 along b and 3.7 along c). The plasmon is given for light polarised along a, where the crystal conducts best. That polarisation's ε₁ first rises through zero at 2.03 eV, but with an ε₂ of 14 that is too damped to count as a plasmon. The lowest zero that is sharp, or has little loss, is the plasmon at 15.04 eV.", "For light polarised along a, the ε₂ of the transitions between bands is already over 1 at 0.3 eV, the lowest energy that is looked at, so no onset is given. A clear window, in which it stays under 1 just above the plasmon, is looked for only where the plasmon lies under 5 eV.", "At 633 nm, by axis, ε is −1.3 + 14i along a, 0.48 + 23i along b and 0.20 + 23i along c. Depending on the polarisation, it reflects 50% along a, 56% along b and 56% along c, a contrast of 5 points by the unrounded values.", "The absorption of a small sphere of it in water has no strong, clear peak between 0.5 and 5 eV, but rises to 51 μm² per μm³ by 5 eV. The sphere's plasmon needs ε₁ near −3.5 and a small ε₂.", "From 0.66 eV to 2.02 eV, ε₁ is negative for one polarisation and positive for another, and that is the widest of several such stretches. But to count as hyperbolic it has to be larger in size than ε₂ in both, and no such range is 0.05 eV wide. Within that stretch it comes nearest at 1.00 eV, where ε is −11 + 27i along a, 8.6 + 33i along b and 9.3 + 33i along c."]}, "run_times": {"this_property": ["r²SCAN single point with independent-particle optics (12 atoms, 300 k-points, 150-point k-mesh for the optics, 130 bands, k·p interpolation between the k-points): 90 s on 4 vCPUs (AMD EPYC)."]}}